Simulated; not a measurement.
{"material": "amorphous SiO₂/largely crystalline HfO₂ with an oxide layer of 50% Sn and 50% W, at 10.9×10¹⁴ cations/cm²", "family": "thinner and thicker dipole layers between amorphous silica and largely crystalline hafnia", "design": {"dopant": "W", "codopant": "Sn", "share": 50, "cations": 12}, "added_cations_1e14_per_cm2": {"Sn": 5.44, "W": 5.44}, "method": "Learned potentials made this structure. NEP89 quenched the two films, and PET-MAD relaxed them, and then, with every mass set to 25 u, melted the middle of the stack at 5000 K, held it at 3200 K for 4.5 ps, cooled it to 1400 K in 9 ps and then to 100 K, and relaxed it. r²SCAN at 500 eV (PAW, Γ point, dipole correction) then relaxed it for up to 12 steps, towards 0.12 eV/Å. Atoms tagged 0 stayed where the potentials put them, and those tagged 2 moved as one body. The undoped stacks' and crystalline oxides' values were calculated beforehand in the DFT code, with the same PAW files. A threshold shift is the vacuum step of a blank, which is the same stack with a layer of HfO₂, less this stack's. The blank's layer has as many cations as this one. What HSE06 adds to the blank is taken from a blank with eight. No cell was tested for whether bonds still join the silica to the hafnia.", "check_against_measurements": "At this dose the method failed its check. With La, Al and Y, mean shifts from the blank were 0.37 V off, where predicting no shift gives 0.29, though the three came out in the measured order. From the stack with no layer, which wasn't the check's zero, they were 0.20 V off. The measured values were interpolated or scaled from other doses, and the other elements and quantities are unchecked at this one. No measured shift was compared for Sn. No measured shift was compared for W.", "limits": "There is no silicon channel, gate metal or fixed charge, and the layer was put at the interface by hand. The potentials have no explicit long-range electrostatics. PET-MAD's energies favour large dipoles more than r²SCAN's do, so it probably exaggerates differences between layers. The slab's free faces can set its gap. The melt's height is fixed by an assumed volume for each oxide, which the added thickness mostly repeats.", "note": "This is one small glass. Its step scatters from glass to glass by 0.6 to 1.2 V, depending on the layer, so only the mean of many is a prediction. A state's shares are as the DFT code divides it among the atoms, and another division would give other shares.", "zero_of_the_shifts": "The blank only adds HfO₂ to HfO₂, which should shift nothing, yet its vacuum step lies 0.41 ± 0.05 V from that of the stack with no layer, for an unknown cause. So the zero of these shifts is unsure by about that much, and those from the blank were mostly more negative than the measured ones.", "threshold_shift_of_all_cells_V": {"mean": -0.424, "standard_error": 0.084, "cells": 115, "mean_from_the_stack_with_no_layer": -0.031}, "r2SCAN": {"vacuum_step_hafnia_less_silica_eV": -1.911, "slab_gap_eV": 3.118, "highest_filled_state_shares": {"O": 0.95, "Si": 0.0, "Hf": 0.05, "Sn": 0.0, "W": 0.0}, "lowest_empty_state_shares": {"O": 0.38, "Si": 0.0, "Hf": 0.06, "Sn": 0.0, "W": 0.56}, "threshold_shift_V": 0.238, "largest_force_left_eV_per_angstrom": 0.087, "dopants": {"Sn": {"effective_coordination_number": 4.97, "oxygen_bond_angstrom": 2.02, "share_of_its_oxygens_on_Si": 0.21, "share_of_its_oxygens_on_Hf": 0.32}, "W": {"effective_coordination_number": 4.53, "oxygen_bond_angstrom": 1.83, "share_of_its_oxygens_on_Si": 0.11, "share_of_its_oxygens_on_Hf": 0.44}}, "Si_O_Si_bridges": 43, "oxygens_on_one_Si": 10, "O_O_bonds": 0}, "structure_from_the_learned_potentials": {"cell_angstrom": [10.5, 10.5, 32.0], "elements": "O O O O O Si Si O Si Si Si Si O O O O O O Si O O O Si O Si Si O Si Si O O O O O O Si O O O O Si O O O O Si Si Si O O O Si Si Si O O O O O O O Si O O O Si O O Si Si O O Hf O O O Hf Hf O O O O Hf O O Hf O O Hf O Hf O O O Hf O O O O O Hf Hf O O O O O O O Hf O O O O O O O Hf Hf Hf Hf O O O O O Hf O O Hf Hf O O Hf Hf O O Hf Hf O Hf Hf O O O O O O Sn O O O O O O O Sn Sn W O O O Sn W W O O O O O O O Sn W O O W O O Sn O O O O W O", "tags": "000111011101001011000011101100111010001100010100101011000010011110001111122112112121112111222211122221122222211211121122211122222212112112111221111111111111111111111111111111111111111111", "positions_angstrom": [[0.65, 7.372, 8.724], [7.923, 1.244, 8.953], [8.606, 9.774, 5.94], [6.995, 3.394, 10.29], [3.003, 9.454, 10.466], [8.081, 6.412, 10.03], [7.054, 9.508, 6.382], [6.937, 5.935, 11.07], [8.174, 2.807, 9.326], [6.122, 4.497, 11.123], [3.577, 5.791, 7.315], [3.554, 8.475, 14.466], [9.646, 9.429, 8.247], [1.666, 3.479, 5.388], [8.822, 7.838, 10.221], [0.365, 2.667, 7.486], [0.588, 4.165, 12.061], [4.195, 7.221, 10.456], [6.63, 6.561, 7.118], [2.725, 1.775, 7.009], [2.504, 6.864, 6.715], [7.392, 6.573, 8.562], [2.726, 1.568, 12.286], [1.541, 0.82, 11.527], [8.383, 4.379, 14.017], [6.426, 0.661, 8.69], [5.54, 0.605, 10.008], [9.706, 4.125, 11.243], [10.016, 9.482, 6.679], [9.395, 3.806, 5.615], [9.542, 2.871, 10.22], [9.33, 5.379, 10.274], [3.307, 9.376, 22.478], [0.58, 0.2, 6.496], [5.012, 2.086, 14.678], [1.262, 1.297, 7.499], [8.175, 3.65, 7.928], [7.003, 2.709, 5.688], [6.806, 0.856, 12.29], [5.655, 4.1, 12.605], [0.353, 3.848, 6.339], [1.536, 0.612, 8.928], [5.041, 6.431, 7.406], [4.148, 0.862, 12.229], [3.737, 4.37, 6.569], [3.899, 8.48, 11.411], [5.783, 1.675, 5.998], [3.136, 2.977, 6.004], [8.669, 4.014, 12.478], [4.432, 2.27, 5.271], [2.599, 7.724, 15.532], [7.929, 3.869, 6.341], [3.607, 5.747, 10.169], [1.628, 10.283, 10.308], [6.676, 9.743, 7.955], [6.801, 7.912, 6.213], [5.627, 1.62, 7.632], [6.175, 0.134, 5.556], [5.344, 9.159, 11.714], [0.434, 5.36, 6.956], [0.163, 8.031, 6.262], [10.102, 8.426, 9.43], [0.406, 9.27, 10.524], [4.808, 4.69, 10.203], [9.629, 4.536, 15.054], [0.928, 6.899, 7.169], [2.892, 5.455, 8.746], [7.207, 5.324, 6.231], [5.504, 0.267, 11.58], [2.17, 4.37, 12.274], [2.903, 3.043, 11.693], [2.507, 5.612, 11.326], [8.466, 0.233, 22.54], [1.485, 0.279, 24.716], [10.229, 8.384, 26.726], [6.699, 6.918, 23.108], [6.247, 9.63, 19.016], [3.232, 1.696, 25.2], [4.851, 9.522, 20.449], [1.461, 9.461, 20.785], [6.733, 0.326, 26.671], [7.187, 7.946, 19.104], [10.23, 6.944, 25.203], [1.764, 3.879, 21.847], [2.689, 8.433, 18.62], [8.462, 5.962, 22.591], [4.98, 8.059, 24.913], [8.949, 7.265, 21.077], [1.361, 5.654, 22.623], [10.281, 6.793, 23.192], [4.981, 9.532, 26.301], [8.492, 5.53, 24.717], [3.231, 0.326, 26.673], [8.478, 8.056, 24.915], [1.614, 0.101, 22.538], [9.26, 10.08, 20.293], [7.154, 6.915, 16.674], [6.727, 8.385, 26.729], [4.981, 2.81, 24.909], [6.733, 5.575, 26.672], [4.981, 4.282, 26.3], [10.392, 2.729, 21.434], [4.624, 3.909, 22.001], [10.234, 5.575, 26.676], [3.231, 5.577, 26.674], [3.232, 8.386, 26.727], [8.492, 0.279, 24.717], [1.484, 5.529, 24.717], [10.233, 0.324, 26.674], [3.258, 8.294, 20.518], [10.383, 1.476, 23.042], [8.482, 2.807, 24.914], [7.002, 4.673, 22.143], [5.273, 2.068, 17.551], [7.787, 8.331, 14.548], [1.481, 8.057, 24.916], [9.863, 4.571, 22.003], [1.485, 8.048, 17.137], [3.23, 6.946, 25.202], [6.729, 6.946, 25.203], [1.482, 9.532, 26.302], [6.615, 0.19, 15.6], [6.58, 1.518, 23.143], [3.242, 1.445, 22.997], [4.986, 0.283, 24.716], [10.233, 3.135, 26.724], [8.482, 9.53, 26.302], [6.73, 3.136, 26.726], [1.484, 2.807, 24.913], [1.484, 4.281, 26.301], [8.714, 7.232, 18.067], [3.234, 3.135, 26.726], [6.872, 9.692, 22.198], [5.07, 5.832, 22.451], [6.73, 1.697, 25.201], [1.323, 7.012, 21.07], [10.402, 8.058, 19.04], [8.485, 4.281, 26.301], [5.042, 0.008, 22.436], [8.395, 2.025, 21.535], [3.258, 2.666, 21.177], [10.233, 1.694, 25.2], [4.982, 5.532, 24.715], [3.179, 6.425, 23.105], [9.034, 0.502, 14.354], [9.929, 7.834, 16.491], [9.289, 5.381, 18.14], [5.138, 8.096, 14.665], [9.439, 3.856, 16.881], [5.046, 9.744, 17.545], [3.203, 8.219, 12.882], [2.796, 1.288, 16.655], [3.454, 10.068, 14.86], [2.761, 4.567, 13.763], [1.92, 6.065, 17.715], [5.022, 1.527, 21.023], [4.737, 0.592, 16.116], [9.046, 9.502, 15.6], [2.426, 4.351, 17.749], [7.465, 3.193, 14.596], [7.297, 3.955, 17.106], [4.435, 6.73, 20.831], [6.496, 2.858, 21.617], [1.57, 0.935, 15.402], [6.838, 2.592, 18.168], [1.584, 1.489, 21.041], [7.275, 0.935, 19.117], [0.85, 3.563, 17.573], [5.375, 5.573, 15.118], [7.645, 5.834, 13.974], [0.464, 0.043, 18.087], [0.776, 9.787, 15.609], [7.212, 1.317, 14.131], [10.444, 8.304, 20.864], [2.149, 1.662, 13.815], [3.47, 4.045, 16.379], [9.461, 0.584, 18.732], [8.489, 9.797, 17.545], [3.115, 3.675, 19.289], [4.581, 3.975, 14.324], [10.156, 9.418, 22.474], [8.673, 2.019, 17.446], [0.301, 2.024, 15.772], [6.552, 3.504, 19.671], [6.605, 6.982, 15.006], [9.993, 2.163, 19.533]]}, "structure_after_r2SCAN": {"cell_angstrom": [10.5, 10.5, 32.0], "elements": "O O O O O Si Si O Si Si Si Si O O O O O O Si O O O Si O Si Si O Si Si O O O O O O Si O O O O Si O O O O Si Si Si O O O Si Si Si O O O O O O O Si O O O Si O O Si Si O O Hf O O O Hf Hf O O O O Hf O O Hf O O Hf O Hf O O O Hf O O O O O Hf Hf O O O O O O O Hf O O O O O O O Hf Hf Hf Hf O O O O O Hf O O Hf Hf O O Hf Hf O O Hf Hf O Hf Hf O O O O O O Sn O O O O O O O Sn Sn W O O O Sn W W O O O O O O O Sn W O O W O O Sn O O O O W O", "tags": "000111011101001011000011101100111010001100010100101011000010011110001111122112112121112111222211122221122222211211121122211122222212112112111221111111111111111111111111111111111111111111", "positions_angstrom": [[0.65, 7.372, 8.724], [7.923, 1.244, 8.953], [8.606, 9.774, 5.94], [7.002, 3.411, 10.293], [3.032, 9.481, 10.464], [8.094, 6.433, 10.019], [7.054, 9.508, 6.382], [6.96, 5.963, 11.072], [8.17, 2.81, 9.323], [6.14, 4.534, 11.106], [3.577, 5.791, 7.315], [3.601, 8.583, 14.475], [9.646, 9.429, 8.247], [1.666, 3.479, 5.388], [8.839, 7.853, 10.224], [0.365, 2.667, 7.486], [0.614, 4.173, 12.011], [4.221, 7.251, 10.455], [6.63, 6.561, 7.118], [2.725, 1.775, 7.009], [2.504, 6.864, 6.715], [7.392, 6.573, 8.562], [2.757, 1.6, 12.268], [1.57, 0.839, 11.522], [8.431, 4.498, 14.027], [6.426, 0.661, 8.69], [5.543, 0.628, 10.01], [9.716, 4.145, 11.229], [10.016, 9.482, 6.679], [9.395, 3.806, 5.615], [9.528, 2.875, 10.233], [9.336, 5.388, 10.253], [3.126, 9.757, 22.47], [0.58, 0.2, 6.496], [5.037, 2.216, 14.608], [1.262, 1.297, 7.499], [8.175, 3.65, 7.928], [7.003, 2.709, 5.688], [6.832, 0.918, 12.283], [5.688, 4.156, 12.598], [0.353, 3.848, 6.339], [1.536, 0.612, 8.928], [5.041, 6.431, 7.406], [4.173, 0.88, 12.239], [3.737, 4.37, 6.569], [3.942, 8.52, 11.405], [5.783, 1.675, 5.998], [3.136, 2.977, 6.004], [8.715, 4.083, 12.502], [4.432, 2.27, 5.271], [2.612, 7.823, 15.503], [7.929, 3.869, 6.341], [3.624, 5.781, 10.154], [1.647, 10.296, 10.308], [6.676, 9.743, 7.955], [6.801, 7.912, 6.213], [5.627, 1.62, 7.632], [6.175, 0.134, 5.556], [5.391, 9.194, 11.711], [0.434, 5.36, 6.956], [0.163, 8.031, 6.262], [10.118, 8.437, 9.43], [0.433, 9.274, 10.526], [4.825, 4.725, 10.191], [9.663, 4.718, 15.078], [0.928, 6.899, 7.169], [2.892, 5.455, 8.746], [7.207, 5.324, 6.231], [5.536, 0.305, 11.582], [2.186, 4.392, 12.236], [2.939, 3.069, 11.665], [2.531, 5.646, 11.314], [8.3, 0.644, 22.486], [1.302, 0.673, 24.662], [10.046, 8.778, 26.672], [6.525, 7.298, 23.044], [6.133, 9.979, 19.124], [3.049, 2.09, 25.146], [4.652, 9.853, 20.452], [1.318, 9.829, 20.749], [6.55, 0.72, 26.617], [7.092, 8.317, 19.042], [10.047, 7.338, 25.149], [1.606, 4.294, 21.711], [2.564, 8.691, 18.569], [8.289, 6.345, 22.525], [4.797, 8.453, 24.859], [8.832, 7.557, 20.928], [1.179, 6.035, 22.571], [10.1, 7.21, 23.125], [4.798, 9.926, 26.247], [8.309, 5.924, 24.663], [3.048, 0.721, 26.619], [8.295, 8.45, 24.861], [1.442, 0.479, 22.503], [9.156, 10.486, 20.276], [7.188, 7.051, 16.688], [6.544, 8.779, 26.675], [4.798, 3.204, 24.855], [6.55, 5.969, 26.618], [4.798, 4.676, 26.246], [10.227, 3.13, 21.376], [4.458, 4.263, 21.968], [10.051, 5.97, 26.622], [3.048, 5.971, 26.62], [3.049, 8.78, 26.673], [8.309, 0.673, 24.663], [1.3, 5.923, 24.663], [10.05, 0.718, 26.62], [3.086, 8.615, 20.49], [10.2, 1.862, 22.99], [8.298, 3.202, 24.86], [6.83, 5.052, 22.07], [5.265, 2.391, 17.387], [7.837, 8.445, 14.541], [1.298, 8.451, 24.862], [9.717, 4.942, 22.055], [1.461, 8.176, 17.066], [3.047, 7.341, 25.148], [6.546, 7.34, 25.149], [1.298, 9.926, 26.248], [6.632, 0.316, 15.552], [6.399, 1.898, 23.088], [3.063, 1.829, 22.952], [4.803, 0.677, 24.662], [10.05, 3.529, 26.67], [8.299, 9.925, 26.248], [6.546, 3.53, 26.672], [1.301, 3.201, 24.859], [1.301, 4.675, 26.248], [8.652, 7.483, 18.163], [3.05, 3.529, 26.672], [6.719, 10.097, 22.065], [4.892, 6.192, 22.413], [6.547, 2.092, 25.147], [1.172, 7.394, 21.032], [10.301, 8.477, 19.016], [8.302, 4.675, 26.247], [4.865, 0.378, 22.395], [8.218, 2.422, 21.506], [3.082, 3.02, 21.144], [10.05, 2.088, 25.146], [4.799, 5.926, 24.661], [3.0, 6.818, 23.055], [9.07, 0.6, 14.289], [9.853, 7.986, 16.539], [9.324, 5.654, 18.257], [5.183, 8.237, 14.724], [9.379, 4.182, 16.938], [5.011, 10.072, 17.602], [3.268, 8.289, 12.894], [2.82, 1.5, 16.612], [3.47, 10.166, 14.892], [2.759, 4.606, 13.728], [1.917, 6.234, 17.707], [4.858, 1.876, 20.969], [4.758, 0.778, 16.06], [9.054, 9.66, 15.591], [2.396, 4.517, 17.66], [7.538, 3.302, 14.639], [7.283, 4.314, 17.105], [4.272, 7.057, 20.777], [6.317, 3.232, 21.55], [1.584, 1.058, 15.401], [6.768, 2.916, 18.114], [1.395, 1.859, 21.007], [7.161, 1.273, 19.047], [0.813, 3.757, 17.44], [5.409, 5.7, 15.076], [7.689, 5.948, 13.979], [0.507, 0.635, 18.192], [0.788, 9.909, 15.731], [7.256, 1.452, 14.096], [10.292, 8.703, 20.84], [2.164, 1.712, 13.788], [3.477, 4.252, 16.313], [9.414, 0.975, 18.689], [8.597, 10.188, 17.497], [3.062, 3.884, 19.218], [4.594, 4.109, 14.289], [9.982, 9.794, 22.446], [8.593, 2.329, 17.374], [0.294, 2.122, 15.702], [6.381, 3.834, 19.602], [6.654, 7.105, 15.013], [9.759, 2.65, 19.49]]}, "run_times": ["melt and quench of 2 cells with the learned potential PET-MAD, 64 runs (186 atoms): 2,515 to 9,291 s each on 4 vCPUs (AMD EPYC, Intel Xeon).", "r²SCAN relaxation, 127 runs (186 atoms): 167 to 864 s each on 16 vCPUs (AMD EPYC, Intel Xeon).", "HSE06 single point, 4 runs (186 atoms): 613 to 890 s each on 16 vCPUs (AMD EPYC)."]}